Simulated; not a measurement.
{"formula": "AgGaTe2", "space_group": "P-4m2", "property": "Raman spectrum", "method": {"name": "harmonic modes at Γ, from force constants by displacements in r²SCAN+rVV10, and Born charges and Raman tensors by perturbation theory in r²SCAN, with Placzek's formula for a powder's areas at 532 nm and 300 K, off resonance", "program": "The DFT code, with our own scripts for the modes, their symmetries and their areas", "known_error": "In our tests on 40 insulators, half of 110 measured Raman lines were met within 1.4%, and nine in ten within 7%."}, "notes": ["Those differ slightly, which adds to the error of any difference between the runs, and can by itself fail a check.", "Strongest means of largest area. Widths aren't calculated, and a narrow line may stand taller.", "Only a few kinds of bond are examined in naming a mode's motion, so it may also stretch others.", "Stability away from Γ wasn't calculated.", "The remaining notes are on the crystal's structure and ground state.", "r²SCAN+rVV10 puts Cu's and Ag's filled d levels too high, so such a compound's gap is typically 0.6 to 1.1 eV too narrow, and can close."], "caution": "Some of these results are doubtful; see the notes after them.", "structure": {"cell": {"a": 4.306, "c": 6.51}, "sites": [["Ag", "1a", 0, 0, 0], ["Ga", "1c", 0.5, 0.5, 0.5], ["Te", "2g", 0, 0.5, 0.262]], "relaxed_in": "r²SCAN+rVV10", "starting_structure": "a calculated one from the Materials Project"}, "values": {"lines_allowed_by_symmetry": 6, "strongest_line_cm-1": null, "strongest_line_percent_of_area": null, "strongest_line_efficiency_1e-9_per_cm_per_sr": null, "total_efficiency_1e-9_per_cm_per_sr": null, "lines": [{"frequency_cm-1": 33, "symmetry": "E", "area_percent_of_strongest": null, "kinetic_energy_and_motion": "Te 46%, Ag 33%, Ga 21%"}, {"frequency_cm-1": 122, "symmetry": "B2", "area_percent_of_strongest": null, "kinetic_energy_and_motion": "Ag 75%, Te 19%; stretches Ag–Te"}, {"frequency_cm-1": 136, "symmetry": "E", "area_percent_of_strongest": null, "kinetic_energy_and_motion": "Te 57%, Ag 42%; stretches Ag–Te"}, {"frequency_cm-1": 143, "symmetry": "A1", "area_percent_of_strongest": null, "kinetic_energy_and_motion": "Te 100%"}, {"frequency_cm-1": 182, "symmetry": "E", "area_percent_of_strongest": null, "kinetic_energy_and_motion": "Ga 62%, Te 38%; stretches Ga–Te"}, {"frequency_cm-1": 224, "symmetry": "B2", "area_percent_of_strongest": null, "kinetic_energy_and_motion": "Ga 78%, Te 22%; stretches Ga–Te"}], "optical_modes_by_where_symmetry_allows_them": {"Raman": "A1", "Raman and infrared": "2B2 + 3E"}, "mean_electronic_permittivity": null}, "ground_state": {"method": "r²SCAN+rVV10", "program": "dft", "energy_above_hull_meV_per_atom": 32, "magnetic_order": "none"}, "notes_on_the_results": {"notes": ["In r²SCAN+rVV10 the crystal has almost no gap, so any laser would be in resonance.", "In r²SCAN+rVV10 the gap is only 0.09 eV, under our limit of 0.1 eV, below which the response to a field may not be converged.", "In r²SCAN+rVV10 the least direct gap is only 0.09 eV, under our limit of 0.7 eV, below which a response of third order depends strongly on the gap, and may not be converged. So the lines' areas, the permittivity and any longitudinal frequency are unsettled, and nothing that rests on them counts as a value.", "Its lines under 50 cm⁻¹ aren't counted among the strongest, in the shares or in the efficiencies. They lie close to the laser's own line, and their areas go nearly as the inverse square of an unsure frequency. As calculated, and in percent of the strongest line above 50 cm⁻¹, the area is 39 at 33 cm⁻¹.", "By the unsettled areas, the line of largest area above 50 cm⁻¹, at 143 cm⁻¹ and of symmetry A1, has an efficiency of 85115 × 10⁻⁹ per cm and steradian, and 66% of the area of all the transverse lines above 50 cm⁻¹. Together, they have 129737 × 10⁻⁹ per cm and steradian.", "In the vibration at 143 cm⁻¹, with the largest move of an atom taken as 0.1 Å, the first-order changes of length include +0.06 Å for Ga–Te (2.65 Å long) and −0.06 Å for Ag–Te (2.75 Å long).", "With a least direct gap of only 0.09 eV in r²SCAN+rVV10, the Raman strengths are rough, and in our test a gap of 1.2 eV gave ZnO the wrong strongest line. They grow fast as a gap narrows, so any error in the gap shows in them, and a laser of 2.33 eV that is near the real gap, or above it, gives other strengths, by resonance.", "Polar modes are given at their transverse frequencies, with only the Raman area that is scattered within about 15 cm⁻¹ of those. Their longitudinal and oblique waves scatter at other frequencies, up to 232 cm⁻¹, and are left out of the lines, the total and the shares.", "Spin–orbit coupling, which this spectrum leaves out, closes the crystal's calculated gap, and if it closes the real one these values don't hold.", "The remaining notes are on the crystal's structure and ground state.", "The crystal lies 32 meV per atom above another structure of this formula, a measured one (COD 1509354) in space group I-42d."]}, "run_times": {"this_property": ["r²SCAN+rVV10 finite-difference Γ-point phonons with their ground state (4 atoms, 1,690 k-points): 2.9 min on 16 vCPUs (Intel Xeon).", "r²SCAN+rVV10 finite-difference Γ-point phonons with their ground state (4 atoms, 288 k-points): 21 s on 16 vCPUs (AMD EPYC).", "r²SCAN DFPT permittivity and Born charges with their ground state (4 atoms, 288 k-points, 3,179-point k-mesh for the density and further k-points of its own for the field's response): 89 s on 4 vCPUs (AMD EPYC).", "r²SCAN DFPT Raman tensors and χ⁽²⁾ with their ground state (4 atoms, 144 k-points, 5,324-point k-mesh for the density and further k-points of its own for the field's response): 8.2 min on 16 vCPUs (AMD EPYC).", "Together these used 3.1 vCPU-hours."]}}